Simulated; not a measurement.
{"formula": "La3IrO7", "space_group": "Cmcm", "property": "a calculation that gave no result", "of": {"calculation": "a search for hops in a learned potential", "settings": {"ion": "O", "by": "interstitial"}}, "method": {"name": "a search for hops in a learned potential, for the crystal as relaxed in r²SCAN", "program": "UPET 0.3.1, and the DFT code"}, "notes": ["The remaining notes are on the crystal's structure and ground state.", "The ground state's band edges weren't searched for again with spin–orbit coupling, so its gap with that may be too wide. The ground state's two gaps alone don't show whether spin–orbit coupling has inverted the bands.", "The magnetic orders were compared without spin–orbit coupling, which is strong on Ir, and can change which is lowest.", "r²SCAN can choose the wrong magnetic order, or give one to a crystal that really has none."], "caution": "The crystal's structure or ground state is in some doubt; see the notes after the results.", "structure": {"cell": {"a": 11.26, "b": 7.448, "c": 7.61}, "sites": [["La", "4a", 0, 0, 0], ["La", "8g", 0.2209, 0.3153, 0.25], ["Ir", "4b", 0, 0.5, 0], ["O", "4c", 0, 0.4112, 0.25], ["O", "8g", 0.13, 0.0309, 0.25], ["O", "16h", 0.1249, 0.3198, 0.5418]], "relaxed_in": "r²SCAN", "starting_structure": "a calculated one from the Materials Project"}, "ground_state": {"method": "r²SCAN", "program": "dft", "energy_above_hull_meV_per_atom": 0, "magnetic_order": "antiferromagnetic"}, "notes_on_the_results": {"notes": ["No barrier is given for interstitial O, since the search in the learned potential failed to reach the saddle of a hop that may decide the barrier. So DFT had no sound path to calculate. The search ran in the learned potential PET-OMat, in a supercell of 88 atoms that repeats every 10.2 Å, with the crystal's lattice held. The interstitial and its saddles were then relaxed again in a cell of 264 atoms (14.9 Å), whose energies are given. The potential has no notion of charge. In PET-OMat the perfect supercell is slightly unstable: relaxed from small random shifts, its atoms end up to 0.26 Å from their sites, and its energy falls by 0.8 meV per atom, or 0.07 eV in all. The hops are those of the distorted supercell, with one of each kind standing for the rest. The interstitial can rest in several forms. The lowest turned up only along one of the paths, and is spread out, with 3 O atoms off their sites in place of 2, whose sites span 3.09 Å. Form A, which is 0.03 eV lower, is spread out, with 3 O atoms off their sites in place of 2, whose sites span 3.09 Å. Form B, which is 0.17 eV higher, is at (0.31, 0.55, 0.10), with 1 O at 1.48 Å. Form C, which is 0.16 eV higher, is at (0.21, 0.62, 0.08), with 1 O at 1.46 Å. Form D, which is 0.22 eV higher, is at (0.04, 0.71, 0.09), with 1 Ir at 1.97 Å and 1 O at 1.44 Å. Form E, which is 0.34 eV higher, is a pair of O atoms 1.27 Å apart that share one O3 site. Form F, which is 0.59 eV higher, is a pair of O atoms 2.82 Å apart that share one O3 site. Form G is 0.61 eV higher and H is 0.69 eV higher. Those heights are against the first, which is the lowest in the cell of 88 atoms, but not in a larger one. Energies are counted from the interstitial's lowest form. The interstitial's lowest hops are one from form A to form A, in which 5 atoms move, but not in step, by 1.55, 1.55, 1.50, 0.84 and 0.84 Å, with its saddle at 0.33 eV; one from form A to form A, in which 5 atoms move together, by 1.40, 1.40, 1.33, 0.84 and 0.84 Å, at 0.39 eV; one from form A to form A, in which 5 atoms move, but not in step, by 1.55, 1.41, 1.40, 0.84 and 0.84 Å, at 0.39 eV; one from form B to form B, in which 2 atoms move together, by 1.30 and 1.30 Å, at 0.50 eV; one from form D to form H, of 0.91 Å, at 0.51 eV in the smaller cell. A saddle that is given only for the smaller cell couldn't be followed into the larger. Of 80 candidate hops, 18 were followed to a saddle. As the potential relaxes them, without DFT, the hops that it followed to a saddle cross the crystal along c at 0.39 eV, which is at best an upper limit. That figure doesn't count as a value. Halfway along, and roughly relaxed by the potential in the smaller cell, 3 hops whose saddles weren't reached lie at 0.15 eV, 0.47 eV and 0.68 eV. The search broke down there, so that is no result. 2 of their bands had their highest images at 3.58 eV and 13.07 eV when given up, which is no result either. Every barrier, place, length and energy here, but the perfect crystal's, comes from structures that the learned potential relaxed and DFT didn't. Fixed settings of the search for hops, unless a run says otherwise: BFGS relaxes the defect's forms to 0.015 eV/Å or for 150 steps, whichever comes first. Each hop is first relaxed halfway along, in up to 5 of the roomiest ways past the atoms in between. Only hops that may bear on a barrier, and a few more, get a band, by one of those ways. Another way gets one only if its middle lies below that band's top, so a lower way can be missed. A band starts with 5 to 9 images between its ends, and has springs of 1 eV/Å² and the improved tangent. FIRE moves it to 0.3 eV/Å or for 25 steps, and then, with its top image climbing and looser limits for the others, to 0.04 eV/Å or for 80 steps. A band that passes a resting place is split there. A top image that hasn't settled is then moved on its own, by BFGS. A hop is given up if its ends relax to other places, if over 0.12 eV/Å is left on its top image, or if an atom jumps over 2.2 Å between images. In a larger cell BFGS relaxes each form and saddle to 0.01 eV/Å or for 110 steps, with a saddle kept from moving along its band. Any band still running 120 minutes into the search is stopped, and so is any relaxation at 180 minutes. Within one search, any second potential only recalculates the energies, with no atom moved, and its figures aren't given here.", "The remaining notes are on the crystal's structure and ground state.", "Without a U, the gap in r²SCAN of a compound with moments on an open d shell can be several times too narrow.", "By the formula's charges, its Ir has four 5d electrons, and in an octahedron spin–orbit coupling usually leaves such an ion with no moment (J = 0). So the real crystal may well have no moments on Ir, and no order of them. In our tests K₂OsBr₆ and Ba₂YIrO₆ kept their moments even with the coupling, though both are really non-magnetic (Warzanowski et al., doi:10.1103/PhysRevB.108.125120, 2023; and Hammerath et al., arXiv:1707.06027, 2017)."]}, "run_times": {"this_calculation": ["The learned potential PET-OMat, relaxations and nudged elastic bands for an interstitial's hops, then single points of the smaller cell in MACE-MPA-0 (89 atoms, at least 18 paths, minima and saddles relaxed again with 265 atoms): 2.1 h on 16 vCPUs (AMD EPYC)."]}}